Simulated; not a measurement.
{"step": "H in the O vacancy → the vacancy + H on a nearby anion, in a cell of charge +1", "site": "a vacancy of O", "place": "1.2 Å into the amorphous La₂O₃ from interface 1, amorphous La₂O₃ under amorphous HfO₂", "stack": "amorphous La₂O₃ on amorphous HfO₂", "series": ["the step H in the O vacancy → the vacancy + H on a nearby anion, in a cell of charge +1, at the O vacancy of amorphous La₂O₃ in a stack of amorphous La₂O₃ on amorphous HfO₂, by its depth at interface 1, amorphous La₂O₃ under amorphous HfO₂"], "model": "The clean cell has 210 atoms and is 11.0 × 11.0 Å in the plane. It repeats 13 Å of amorphous La₂O₃ and 12 Å of amorphous HfO₂, with no vacuum. The periodic stack has 13 Å of amorphous La₂O₃ and 12 Å of amorphous HfO₂, with two abrupt interfaces and no hydrogen. Both glasses were melted and quenched together, with walls to keep their cations from mixing, on the learned potential NEP89, and then annealed on the learned potential PET-MAD, while a restraint kept the layers from polarising along the normal. This one was chosen from 8 that r²SCAN relaxed, by their energies, gaps, built-in fields and odd coordinations. r²SCAN aged it by keeping whichever of 280 local disturbances lowered it, and relaxed its atoms and its period at a fixed area. It is one model of many possible local structures.", "method": "Plane-wave PAW DFT in our DFT code, with waves that fade out about a cutoff of 510 eV and end at 561, the one k-point (¼, ¼, ¼) and 0.01 eV of Gaussian smearing. A model of springs sketched routes for this step, with its possible partners and the sides from which they meet. A learned potential followed those, and proposed 4 routes. The meta-GGA r²SCAN took a single point at each one's top, and relaxed the ends of the lowest 2, with all atoms free in a fixed lattice. It ran a climbing-image nudged elastic band of five inner images on 1 of them. The screened hybrid HSE06 then relaxed that route's ends and band again. The values in the double range-separated hybrid HISS are single points on HSE06's structures. A charge's periodic images are removed by this study's own solution of Komsa and Pasquarello's model for layered dielectrics. A band edge is the bulk's in the same functional, lined up by the potential in its layer. Every functional's start, top and end were solved with a search for lower electronic states. This is one step at one site of one model, and another mechanism can be lower. The energies have no vibrations, tunnelling or temperature.", "known_errors": "Against 10 measured activation energies of H₂'s reaction with dangling bonds and of the H's loss, with zero-point terms, HSE06 was 0.35 eV off on average (16% of their size). That missed our marks, but beat predicting no change between like cases. The others' mean misses were: HISS 0.36 eV (17%), r²SCAN 0.39 eV (18%). At the Si and Ge of a channel, its barriers counted from H₂ in the gas were on average 0.33 eV too low (21%), and its energies to free an H atom 0.48 eV too high (18%). Some of the measured barriers count from H₂ dissolved in the oxide, which could move that first error by 0.1 eV (6%) either way. Those are all in Si, SiGe, SiC or SiO₂, and no other material's, passivant's or step's energy was checked. In 162 cases drawn at random, a wider search from another seed found a top over 0.1 eV lower in r²SCAN for 11, by up to 1.05 eV (65% of its barrier). In 124 cases, VASP's r²SCAN barrier on the same structures differed by 0.01 eV on average (0.9%).", "notes": ["In HSE06 and r²SCAN the program warned that an end may lie above its minimum, which would make the barrier from it too low.", "In HSE06 and r²SCAN an atom over 5 Å away moves by over 0.4 Å between the ends, so the energies may include a change in the stack itself.", "In HSE06 the path dips at least 0.07 eV under its start on that side of the top, so the barrier from that dip is higher.", "The two paths differ in whether La3–O166, La16–O58 and La28–O64 change, so some of the functionals' spread may come from that."], "conventions": "The reaction energy is the end's less the start's. Each is this route's own local minimum, with the reactants or the products side by side, and their lowest form can lie well under it. Atoms keep their numbers in the clean stack, but for added ones and the site's own H, which follow those, and z runs across the layers. Each near atom is given in one periodic image, so a bond may cross the cell's edge. An IAO charge is an atom's charge in our DFT code's intrinsic atomic orbitals. This thin cell's gap is wider than the bulk's, so it can hold a carrier on atoms that it would leave in a thick layer.", "bonds_in_HSE06": {"broken": ["La3–O38", "La3–O166", "La4–O47", "La13–O41", "La14–O47", "La16–O49", "La18–O37", "Hf127–H211"], "formed": ["La3–O81", "La16–O42", "La16–O58", "La17–O47", "La26–O47", "La27–O41", "La29–O75", "La35–O206", "O49–H211"]}, "barrier_eV": {"HSE06": 2.61, "HISS": 2.75, "r²SCAN": 2.57}, "reverse_barrier_eV": {"HSE06": 0.35, "HISS": 0.47, "r²SCAN": 0.16}, "reaction_energy_eV": {"HSE06": 2.26, "HISS": 2.28, "r²SCAN": 2.41}, "agreement_of_the_functionals": {"spread_of_the_barrier": "0.18 eV, or 7% of HSE06's barrier", "all_give_the_reaction_energy_one_sign": true}, "paths": {"HSE06": {"distance_along_it_angstrom": [0.0, 0.99, 2.1, 3.48, 4.26, 5.4, 6.72], "uncorrected_energy_eV": [0.0, 0.02, -0.01, -0.07, 0.23, 2.62, 2.27], "lengths_angstrom": {"La3–O38": [3.09, 3.07, 3.14, 3.09, 3.37, 3.52, 3.71], "La3–O81": [3.45, 3.34, 3.16, 3.12, 2.9, 2.68, 2.6], "La3–O166": [2.72, 2.74, 2.85, 3.11, 2.94, 3.01, 3.18], "La3–H211": [2.67, 2.68, 2.67, 2.68, 2.5, 2.32, 2.54], "La4–O47": [2.54, 2.6, 2.85, 4.04, 4.06, 4.09, 4.02], "La13–O41": [2.77, 2.99, 3.83, 3.95, 4.03, 4.03, 4.16], "La14–O47": [3.08, 3.87, 4.2, 4.84, 4.86, 4.87, 4.87], "La16–O42": [3.39, 3.41, 3.45, 3.5, 3.44, 3.3, 2.93], "La16–O49": [2.5, 2.52, 2.56, 2.51, 2.7, 2.66, 3.54], "La16–O58": [3.64, 3.64, 3.66, 3.72, 3.66, 3.52, 3.1], "La16–H211": [2.8, 2.79, 2.77, 2.8, 2.51, 2.36, 2.83], "La17–O47": [4.59, 4.16, 3.85, 2.59, 2.58, 2.57, 2.59], "La18–O37": [3.12, 3.27, 3.45, 3.6, 3.64, 3.64, 3.71], "La26–O47": [3.66, 2.9, 2.59, 2.53, 2.51, 2.51, 2.51], "La27–O41": [3.7, 3.54, 2.75, 2.64, 2.6, 2.6, 2.56], "La29–O75": [3.29, 3.29, 3.25, 2.75, 2.83, 2.88, 2.99], "La35–O206": [3.37, 3.31, 3.28, 3.22, 3.15, 3.13, 3.02], "O49–H211": [3.15, 3.14, 3.11, 3.11, 2.64, 1.27, 0.98], "Hf127–H211": [2.1, 2.09, 2.1, 2.08, 2.13, 2.73, 3.39]}}, "r²SCAN": {"distance_along_it_angstrom": [0.0, 1.19, 2.41, 3.63, 4.54, 5.8, 7.01], "uncorrected_energy_eV": [0.0, 0.03, 0.03, -0.04, 0.15, 2.59, 2.43], "lengths_angstrom": {"La3–O38": [3.06, 3.04, 3.1, 3.12, 3.29, 3.46, 3.62], "La3–O81": [3.39, 3.28, 3.09, 3.05, 2.89, 2.67, 2.61], "La3–H211": [2.68, 2.72, 2.72, 2.73, 2.58, 2.35, 2.49], "La4–O47": [2.57, 2.61, 2.98, 4.06, 4.1, 4.13, 4.08], "La13–O41": [2.73, 2.95, 3.8, 3.89, 3.99, 3.99, 4.04], "La14–O47": [2.85, 3.81, 4.23, 4.81, 4.85, 4.86, 4.85], "La16–O42": [3.35, 3.37, 3.41, 3.43, 3.34, 3.18, 2.98], "La16–O49": [2.52, 2.55, 2.59, 2.55, 2.73, 2.72, 3.25], "La16–H211": [2.81, 2.81, 2.8, 2.83, 2.59, 2.41, 2.68], "La17–O47": [4.68, 4.16, 3.72, 2.61, 2.6, 2.59, 2.59], "La18–O37": [3.06, 3.22, 3.42, 3.55, 3.65, 3.65, 3.58], "La26–O47": [3.79, 2.91, 2.54, 2.52, 2.5, 2.51, 2.51], "La27–O41": [3.71, 3.55, 2.76, 2.67, 2.62, 2.62, 2.59], "La28–O64": [3.18, 2.78, 2.62, 2.46, 2.46, 2.43, 2.44], "La29–O75": [3.22, 3.23, 3.12, 2.69, 2.68, 2.72, 2.81], "La35–O206": [3.41, 3.35, 3.3, 3.24, 3.19, 3.16, 3.08], "O49–H211": [3.15, 3.16, 3.14, 3.11, 2.7, 1.24, 1.0], "Hf127–H211": [2.09, 2.08, 2.08, 2.07, 2.09, 2.74, 3.25]}}}, "hydrogen's_vibrations_in_r²SCAN": {"moving_atoms_with_all_others_held": ["H211"], "harmonic_modes_per_cm": {"start": [651, 774, 1174], "top": ["1229i", 853, 1443], "end": [498, 1090, 2913]}, "zero_point_energy_to_add_eV": {"barrier": {"H": -0.019, "D": -0.013}, "reverse_barrier": {"H": -0.137, "D": -0.097}, "reaction_energy": {"H": 0.118, "D": 0.083}}}, "rates": {"about": "Estimates as (kT/h) exp(−barrier/kT), with any zero-point term above, and with no entropy or tunnelling. They are for atoms that already lie as at that end, so the supply of a reactant isn't in them. A barrier under 0.15 eV has none, nor has a path with no top between its ends, or an end that is held or that lies over a dip. The isotope ratio is from the harmonic partition functions of the modes above. An error of 0.1 eV is a factor of 18 at 125 °C, and of 6 at 400 °C.", "forward at 125 °C": {"log10_per_second": {"HSE06": -19.9, "HISS": -21.7, "r²SCAN": -19.4}, "spread_in_decades": 2.3, "rate_over_that_with_D_for_every_moving_H": 1.3}, "forward at 400 °C": {"log10_per_second": {"HSE06": -6.3, "HISS": -7.3, "r²SCAN": -6.0}, "spread_in_decades": 1.3, "rate_over_that_with_D_for_every_moving_H": 1.4}, "reverse at 125 °C": {"log10_per_second": {"HSE06": 10.2, "HISS": 8.7}, "spread_in_decades": 1.5, "rate_over_that_with_D_for_every_moving_H": 3.5}, "reverse at 400 °C": {"log10_per_second": {"HSE06": 11.6, "HISS": 10.7}, "spread_in_decades": 0.9, "rate_over_that_with_D_for_every_moving_H": 2.2}}, "electrons_in_HSE06": {"gap of amorphous La₂O₃, eV": 4.72, "start": {"iao_charges": {"H211": -0.35, "Hf127": 1.48, "La3": 1.07, "La29": 0.99, "La16": 1.09, "O49": -0.71}, "localised orbitals over the valence edge of amorphous La₂O₃": [{"eV": 4.75, "spin": "both", "filling": 0.0, "largest_shares": {"H211": 0.12, "La29": 0.11, "La26": 0.06, "Hf128": 0.06}}]}, "top": {"iao_charges": {"H211": 0.1, "Hf127": 1.39, "La3": 0.95, "La29": 1.0, "La16": 0.97, "O49": -0.78}, "localised orbitals over the valence edge of amorphous La₂O₃": [{"eV": 2.42, "spin": "both", "filling": 1.0, "largest_shares": {"H211": 0.34, "Hf127": 0.15, "O49": 0.14, "La29": 0.05}}, {"eV": 4.68, "spin": "both", "filling": 0.0, "largest_shares": {"Hf127": 0.11, "La29": 0.08, "H211": 0.06, "Hf128": 0.05}}]}, "end": {"iao_charges": {"H211": 0.31, "Hf127": 1.29, "La3": 0.91, "La29": 0.92, "La16": 0.99, "O49": -0.77}, "localised orbitals over the valence edge of amorphous La₂O₃": [{"eV": 3.04, "spin": "both", "filling": 1.0, "largest_shares": {"Hf127": 0.29, "H211": 0.14, "La29": 0.12, "La3": 0.08}}, {"eV": 4.74, "spin": "both", "filling": 0.0, "largest_shares": {"Hf127": 0.08, "H211": 0.07, "La29": 0.07, "Hf128": 0.06}}]}}, "ends_in_HSE06": {"start": [{"atom": "H211", "bonds_angstrom": {"Hf127": 2.099, "La3": 2.665, "La16": 2.8}, "bond_angles_degrees": [94.7, 98.1, 102.7]}, {"atom": "Hf127", "bonds_angstrom": {"O191": 2.015, "O137": 2.032, "O156": 2.045, "O85": 2.066, "O82": 2.073, "H211": 2.099}}, {"atom": "La3", "bonds_angstrom": {"O37": 2.209, "O49": 2.297, "O156": 2.512, "O56": 2.581, "H211": 2.665, "O166": 2.72, "O38": 3.087}}, {"atom": "La29", "bonds_angstrom": {"O51": 2.329, "O38": 2.34, "O40": 2.375, "O39": 2.379, "O56": 2.386}}, {"atom": "La16", "bonds_angstrom": {"O61": 2.359, "O39": 2.391, "O191": 2.462, "O158": 2.476, "O193": 2.496, "O49": 2.499, "H211": 2.8}}, {"atom": "O49", "bonds_angstrom": {"La3": 2.297, "La16": 2.499, "La28": 2.503, "La10": 2.513}, "bond_angles_degrees": [82.4, 103.9, 112.1, 113.9, 120.3, 124.4]}], "end": [{"atom": "H211", "bonds_angstrom": {"O49": 0.98, "La3": 2.539}, "bond_angles_degrees": [80.5]}, {"atom": "Hf127", "bonds_angstrom": {"O191": 1.997, "O156": 2.038, "O137": 2.046, "O85": 2.11, "O82": 2.253}}, {"atom": "La3", "bonds_angstrom": {"O37": 2.236, "O56": 2.37, "O156": 2.462, "H211": 2.539, "O81": 2.598}}, {"atom": "La29", "bonds_angstrom": {"O38": 2.363, "O39": 2.401, "O40": 2.413, "O51": 2.444, "O56": 2.493, "O75": 2.987}}, {"atom": "La16", "bonds_angstrom": {"O61": 2.34, "O158": 2.369, "O39": 2.38, "O193": 2.435, "O191": 2.543, "O42": 2.935, "O58": 3.104}}, {"atom": "O49", "bonds_angstrom": {"H211": 0.98, "La28": 2.533, "La10": 2.836}, "bond_angles_degrees": [90.0, 108.8, 129.2]}]}, "near_atoms_in_HSE06_angstrom": {"start": {"H211": [1.01, 0.91, 0.73], "O49": [-1.24, -0.57, -0.9], "La3": [1.0, -1.07, -1.05], "La16": [-1.78, 1.16, 0.83], "O39": [-0.78, 2.54, -0.85], "Hf127": [1.28, -0.1, 2.55], "O156": [1.51, -1.72, 1.32], "O191": [-0.72, -0.27, 2.53], "La29": [1.43, 2.31, -1.69], "O38": [0.11, 1.03, -3.14], "La10": [-2.26, 1.13, -2.44], "O61": [-3.2, -0.64, 1.4], "O56": [2.94, 0.46, -1.81], "La28": [-2.37, -2.79, -1.08], "O158": [-0.92, 3.0, 2.24], "O87": [-2.02, -3.08, 1.42], "Hf113": [-2.23, -1.58, 2.82], "O166": [-0.03, -3.55, -0.62], "O137": [1.42, 1.72, 3.43], "O37": [1.36, -1.88, -3.07], "O193": [-3.69, 1.93, -0.58], "O85": [3.29, -0.54, 2.77], "O81": [2.92, -3.64, 0.21], "La13": [-0.33, -1.35, -4.68], "O69": [-1.25, -3.18, -3.32], "O71": [-4.32, -1.79, -2.06], "La4": [0.97, -4.23, -2.68], "O75": [4.47, 3.54, -1.46], "La18": [2.76, 0.53, -4.47], "O58": [-2.88, 4.6, 1.23], "O42": [-4.07, 2.14, 3.12], "Hf114": [-2.55, 3.85, 3.16], "La26": [3.16, 5.07, 0.33], "La17": [-4.25, 4.31, -0.78], "La35": [-4.34, -4.5, 1.92], "O206": [-1.62, -5.47, 3.64], "O47": [3.5, -4.23, -2.89], "La14": [3.67, -3.17, -5.78], "O41": [-1.34, -1.84, -7.21], "La27": [-1.74, -3.06, -10.68]}, "top, those over 0.1 Å from the start": {"H211": [0.0, 0.0, 0.0], "O49": [-0.82, -0.64, -0.73], "La3": [1.51, -1.48, -0.95], "La16": [-1.81, 1.23, 0.89], "O39": [-0.74, 2.42, -0.91], "Hf127": [1.2, -0.12, 2.45], "O156": [1.41, -1.89, 1.48], "O191": [-0.78, -0.15, 2.69], "La29": [1.5, 2.09, -1.63], "O38": [0.19, 0.86, -3.22], "O56": [3.01, 0.16, -1.85], "La28": [-2.26, -2.87, -0.95], "O87": [-1.95, -3.04, 1.52], "O166": [-0.12, -3.97, -0.52], "O37": [1.59, -2.4, -3.0], "O193": [-3.65, 1.99, -0.68], "O81": [2.93, -3.49, 0.12], "La13": [-0.11, -1.32, -4.4], "O69": [-1.22, -3.29, -3.3], "O71": [-4.16, -1.76, -2.03], "La4": [0.7, -4.53, -2.68], "O75": [4.2, 3.06, -1.44], "La18": [2.92, 0.61, -4.56], "La26": [3.15, 5.09, 0.21], "La17": [-4.38, 4.43, -0.86], "La35": [-4.22, -4.49, 2.02], "O206": [-1.69, -5.37, 3.64], "O47": [4.61, -5.19, -1.71], "La14": [3.55, -3.07, -5.96], "O41": [-1.42, -2.09, -8.13], "La27": [-1.82, -2.92, -10.56]}, "end, those over 0.1 Å from the start": {"H211": [-0.52, -0.37, -0.52], "O49": [-0.81, -0.99, -1.22], "La3": [1.69, -1.54, -0.95], "La16": [-2.04, 1.46, 1.02], "O39": [-0.83, 2.31, -0.84], "Hf127": [1.21, -0.05, 2.39], "O156": [1.41, -1.86, 1.47], "O191": [-0.78, -0.11, 2.57], "La29": [1.43, 2.04, -1.62], "O38": [0.11, 0.92, -3.23], "O56": [3.01, 0.14, -1.97], "La28": [-2.27, -3.04, -1.04], "O158": [-0.86, 3.05, 2.31], "O87": [-1.94, -3.01, 1.47], "O166": [-0.13, -4.11, -0.51], "O37": [1.65, -2.49, -2.98], "O193": [-3.71, 2.0, -0.67], "O81": [2.91, -3.54, 0.17], "La13": [-0.13, -1.35, -4.28], "O69": [-1.19, -3.38, -3.33], "O71": [-4.17, -1.91, -2.09], "La4": [0.72, -4.6, -2.69], "O75": [4.23, 3.05, -1.42], "La18": [2.92, 0.61, -4.57], "O58": [-2.84, 4.45, 1.29], "O42": [-3.93, 2.14, 3.16], "Hf114": [-2.44, 3.89, 3.32], "La26": [3.15, 5.03, 0.22], "La17": [-4.41, 4.4, -0.85], "La35": [-4.17, -4.54, 2.05], "O206": [-1.7, -5.29, 3.61], "O47": [4.57, -5.22, -1.7], "La14": [3.51, -3.08, -5.94], "O41": [-1.42, -2.13, -8.16], "La27": [-1.82, -2.92, -10.56]}}, "other_routes_in_r²SCAN": ["Its end relaxed to the start's bonds, or most of the way."], "run_times": ["r²SCAN relaxation in our DFT code (210 atoms): 86 s on 16 vCPUs (AMD EPYC).", "r²SCAN single point with a search for lower states in our DFT code, 5 runs (210 atoms): 409 to 3,019 s each on 16 vCPUs (AMD EPYC, AMD EPYC 9755, Intel Xeon).", "sketches of the reaction's routes from a model of springs: 5 s on 2 vCPUs (AMD EPYC).", "searches for saddles and their ends with a learned potential, and not DFT (210 atoms): 31 s on one shared H100.", "r²SCAN single point in our DFT code, 4 runs (210 atoms): 77 to 113 s each on 16 vCPUs (AMD EPYC, AMD EPYC 9755, Intel Xeon 6975P-C).", "r²SCAN relaxation of a reaction's end in our DFT code, 4 runs (210 atoms): 310 to 721 s each on 16 vCPUs (AMD EPYC, Intel Xeon).", "r²SCAN elastic band in our DFT code (210 atoms): 2,034 s on 16 vCPUs (AMD EPYC).", "HSE06 relaxation in our DFT code (210 atoms): 26 s on one H200.", "HSE06 single point with a search for lower states in our DFT code (210 atoms): 53 s on one H200.", "HSE06 relaxation of a reaction's end in our DFT code, 2 runs (210 atoms): 744 to 1,431 s each on 16 vCPUs (AMD EPYC, Intel Xeon 6975P-C).", "HSE06 elastic band in our DFT code (210 atoms): 4,880 s on 32 vCPUs (AMD EPYC).", "HSE06 single point with a search for lower states in our DFT code, 4 runs (210 atoms): 1,600 to 3,089 s each on 32 vCPUs (AMD EPYC, Intel Xeon).", "HISS single point with a search for lower states in our DFT code, 4 runs (210 atoms): 1,654 to 3,475 s each on 32 vCPUs (AMD EPYC, Intel Xeon).", "HISS single point with a search for lower states in our DFT code (210 atoms): 81 s on one H200.", "r²SCAN displacements of hydrogen in our DFT code, 3 runs (210 atoms): 238 to 442 s each on 16 vCPUs (AMD EPYC)."]}